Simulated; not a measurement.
{"formula": "BaCuNpSe4", "space_group": "P2_1/m", "property": "Bader charges", "method": {"name": "r²SCAN+rVV10, with Bader's analysis of the density", "program": "our DFT code", "known_error": "In our tests on over 100 crystals, our DFT code's and VASP's mean charges of an element differed by 0.01 e in the median, and by about 0.3 e at most, in perchlorates, where our DFT code's match a calculation with all the electrons."}, "notes": ["Sites are numbered by element in the order of the structure's list, and are given only where an element's atoms differ by 0.05 e or more.", "A Bader charge is not an oxidation state: in a salt it's usually smaller, and in an alloy it also counts how the atoms share the space.", "Our own script averages the atoms' charges, and gives any maximum of the density on a bond between two like atoms of a non-metal or metalloid to those atoms.", "Electrons between the atoms, as in an electride, count as an atom's unless the density has a maximum there.", "The values leave out spin–orbit coupling.", "The remaining notes are on the crystal's structure and ground state.", "A partly filled 5f shell has several states in r²SCAN, and a calculation can end in one that is up to 0.1 eV per atom above the lowest, with another gap and another ranking of the magnetic orders.", "The ground state's moments on neptunium are the spins alone, without the orbital moments that spin–orbit coupling brings. The real moments on neptunium, and their order, may be quite different, or they may vanish.", "r²SCAN puts the filled 5f levels of neptunium too high and the empty ones too low, which can close a gap.", "r²SCAN+rVV10 can give a metal moments that are too large, or that the real one lacks, and can choose the wrong order."], "caution": "The crystal's structure or ground state is in some doubt; see the notes after the results.", "structure": {"cell": {"a": 7.095, "b": 5.824, "c": 8.986, "beta": 107.66}, "sites": [["Ba", "2e", 0.2435, 0.25, 0.437], ["Cu", "2e", 0.7543, 0.25, 0.8168], ["Np", "2e", 0.231, 0.25, 0.9387], ["Se", "2e", 0.9216, 0.25, 0.0892], ["Se", "2e", 0.9411, 0.25, 0.6393], ["Se", "4f", 0.4828, 0.511, 0.7789]], "relaxed_in": "r²SCAN+rVV10", "starting_structure": "a calculated one from the Alexandria database"}, "values": {"mean_charges_e": {"Ba": 1.44, "Cu": 0.35, "Np": 1.86, "Se": -0.91}, "charges_of_unlike_sites_e": {"Se1": -1.01, "Se2": -1.09, "Se3": -0.77}, "mean_basin_volumes_Å3": {"Ba": 26.4, "Cu": 13.4, "Np": 20.3, "Se": 29.2}}, "ground_state": {"method": "r²SCAN+rVV10", "program": "our DFT code", "energy_above_hull_meV_per_atom": 32, "magnetic_order": "antiferromagnetic", "kind_of_order_is_decided_in_this_method": false}, "notes_on_the_results": {"notes": ["The remaining notes are on the crystal's structure and ground state.", "The magnetic order is undecided, since the lowest states are too close to rank with confidence."]}, "run_times": {"this_property": ["Our DFT code, r²SCAN+rVV10 single point with Bader charges (28 atoms, 140 k-points, spin-polarised): 5.9 min on 16 vCPUs (Intel Xeon)."]}}